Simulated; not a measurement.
{"formula": "Ba2Sr13", "space_group": "P-1", "property": "Bader charges", "method": {"name": "r²SCAN, with Bader's analysis of the density", "program": "our DFT code", "known_error": "In our tests on over 100 crystals, our DFT code's and VASP's mean charges of an element differed by 0.01 e in the median, and by about 0.3 e at most, in perchlorates, where our DFT code's match a calculation with all the electrons."}, "notes": ["Sites are numbered by element in the order of the structure's list, and are given only where an element's atoms differ by 0.05 e or more.", "A Bader charge is not an oxidation state: in a salt it's usually smaller, and in an alloy it also counts how the atoms share the space.", "Our own script averages the atoms' charges, and gives any maximum of the density on a bond between two like atoms of a non-metal or metalloid to those atoms.", "Electrons between the atoms, as in an electride, count as an atom's unless the density has a maximum there."], "caution": "The crystal's structure or ground state is in some doubt; see the notes after the results.", "values": {"mean_charges_e": {"Ba": 0.31, "Sr": -0.05}, "charges_of_unlike_sites_e": {"Sr1": -0.19, "Sr2": -0.19, "Sr3": 0.15, "Sr4": -0.15, "Sr5": 0.07, "Sr6": -0.07, "Sr7": -0.02}, "mean_basin_volumes_Å3": {"Ba": 53.1, "Sr": 57.3}}, "structure": {"cell": {"a": 8.029, "b": 10.789, "c": 10.854, "alpha": 66.57, "beta": 82, "gamma": 82.09}, "sites": [["Ba", "2i", 0.0671, 0.3988, 0.7367], ["Sr", "1a", 0, 0, 0], ["Sr", "2i", 0.1348, 0.8008, 0.4666], ["Sr", "2i", 0.1993, 0.1993, 0.2004], ["Sr", "2i", 0.2705, 0.6005, 0.9327], ["Sr", "2i", 0.3322, 0.9994, 0.6668], ["Sr", "2i", 0.4019, 0.3991, 0.3998], ["Sr", "2i", 0.4638, 0.8015, 0.1325]], "relaxed_in": "r²SCAN", "starting_structure": "a calculated one from the Alexandria database"}, "ground_state": {"method": "r²SCAN", "program": "our DFT code", "energy_above_hull_meV_per_atom": 24, "magnetic_order": "none", "kind_of_order_is_decided_in_this_method": false}, "notes_on_the_results": {"notes": ["The remaining notes are on the crystal's structure and ground state.", "A rougher run with a net moment of 2 μB held in the primitive cell lay 24 meV per atom lower, so a state with moments probably lies lower."]}, "run_times": {"this_property": ["Our DFT code, r²SCAN single point with Bader charges (15 atoms, 120 k-points): 42 s on 16 vCPUs (AMD EPYC)."]}}